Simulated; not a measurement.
{"compound": "In2(C12H26N2O2)2(Me)2", "formula": "C26H58In2N4O4", "g_per_mol": 720.4, "ligands_with_charges_guessed_from_their_bond_lengths": {"C12H26N2O2": "CN(C)CCN(CC(C)(C)[O-])CC(C)(C)[O-], bound by 1 N and 2 O to 2 metal atoms in the start", "Me": "[CH3-], bound by 1 C in the start"}, "crystal": "This packing is hypothetical. The start is the measured structure of Al2(C12H26N2O2)2(Me)2 (at 296 K, Kim et al., 2014, doi:10.1021/om500257j; COD 4083484), with its Al replaced by In. A real crystal of the compound, if there is one, may pack or join in another way, which would probably make it less volatile. As it's used here, it's in P2_1/c and is made of molecules, with 2 C26H58In2N4O4 in a primitive cell.", "method": "Plane-wave PAW DFT in VASP 6.6.1, at 520 eV, without spin–orbit coupling. rev-vdW-DF2 relaxed the crystal, with its cell and in its starting symmetry unless a mode at Γ proved clearly unstable, and the free molecule. r²SCAN-D4, r²SCAN+rVV10 and, in all but the dearest crystals, PBE0-D4 are single points on those structures. The compound is taken to stay this crystal and to evaporate whole: melting, other crystal forms, the loss of a ligand and decomposition weren't calculated, so a value doesn't show that it can be sublimed. Each molecule is in a cube that keeps it over 9 Å from its images, with a dipole correction. The crystal's k-mesh is 2×2×1 for its energies, in a primitive cell of 8.3×13.0×15.5 Å, and repeats over at least 10.5 Å for its relaxation. PBE0's exact exchange is cut off at 7 Å in both phases. No other size of molecule was tried in the vapour. Its vibrations weren't calculated, so it has no vapour pressure, and the crystal's stability is untested.", "known_errors": ["In a check against measurements, rev-vdW-DF2 met our marks for enthalpies and temperatures, but missed our mark for changes between like compounds. They're mostly halides, carbonyls, cyclopentadienyls and β-diketonates, with no amide or alkoxide. Some vibrations, single points and gases' shapes were redone after its first scores.", "On 69 measured crystals the enthalpy's mean error was 13% in rev-vdW-DF2, 13% in r²SCAN-D4, 19% in r²SCAN+rVV10 and 11% in PBE0-D4, with biases of +8%, +3%, +17% and +3%. Part of that is the measurements', as two of one compound differ by 13% on average, in the 39 that have several. In rev-vdW-DF2 the change between 92 like pairs was off by 14 kJ/mol (81% of its mean size), with the right sign in 40 of the 53 changes of 10 kJ/mol or more.", "On 29, the kelvins at which a measured pressure is reached were off by 8%, 12%, 8% and 12%, in that order of methods, and the pressures by a mean 1.0, 1.6, 1.0 and 1.7 powers of ten. For the 16 metal-organics, hypothetical packings included, log10 of the calculated pressure over the measured one averaged +1.2, +1.9, +0.1 and +2.4, and 9 M(acac)3's entropies of sublimation were 12 to 20% too high, which r²SCAN+rVV10's high enthalpies offset.", "Hypothetical packings were off by 24% in 25 enthalpies and 15% in 6 temperatures, in rev-vdW-DF2. The worst temperature, ZrBr4's, was off by -44%.", "A second DFT program, our DFT code, repeated 44 early crystals' static energies on the same structures. It differed by a mean 1.5% in r²SCAN+rVV10, but was always lower in rev-vdW-DF2: by 4 to 7% for compounds with carbon, and by up to 18% for halides.", "In small crystals, 680 eV (six tested) or finer grids (five) moved the static energies by 0.6% at most. Another 3 Å on the least vacuum and the mesh's least repeat (eleven) moved them by up to 0.3%, or 2% in SbI3. A larger cell for the vibrations moved six crystals' entropies by up to 1.6%, and their lowest optical modes by up to 7%, but in 39 whose first cell had forces of over 0.04 eV/Å it moved the entropy by up to 6%, and in 17 of those a low mode by 10 to 58%. ", "For a random 30 early molecules of over 35 atoms, a longer search of the gas's shapes, from another seed, gained at most 0.6 kJ/mol (0.3% of the static energy). "], "spin": {"net_unpaired_electrons": "0", "about": "No other spin of the crystal's own molecule was calculated. The monomer's spin was chosen separately."}, "sublimation": [{"change": "In2(C12H26N2O2)2(Me)2, crystal → In2(C12H26N2O2)2(Me)2, gas", "static_energy_kJ_per_mol": {"rev-vdW-DF2": 178.5, "r²SCAN-D4": 159.3, "r²SCAN+rVV10": 188.4, "PBE0-D4": 148.7, "range": "39.7 kJ/mol, 24% of their mean size"}, "enthalpy_at_298_K_kJ_per_mol_guessed_as_2RT_less": {"rev-vdW-DF2": 173.5, "r²SCAN-D4": 154.3, "r²SCAN+rVV10": 183.4, "PBE0-D4": 143.8, "range": "39.6 kJ/mol, 24% of their mean size"}}, {"change": "1/2 In2(C12H26N2O2)2(Me)2, crystal → InC13H29N2O2 (the monomer), gas", "static_energy_kJ_per_mol": {"rev-vdW-DF2": 149.4, "r²SCAN-D4": 147.4, "r²SCAN+rVV10": 163.1, "PBE0-D4": 141.5, "range": "21.6 kJ/mol, 14% of their mean size"}, "enthalpy_at_298_K_kJ_per_mol_guessed_as_2RT_less": {"rev-vdW-DF2": 144.4, "r²SCAN-D4": 142.5, "r²SCAN+rVV10": 158.1, "PBE0-D4": 136.6, "range": "21.5 kJ/mol, 15% of their mean size"}}], "parts_of_the_first_static_energy_kJ_per_mol": {"parting_the_rigid_molecules_in_rev-vdW-DF2": 188.8, "their_relaxing_in_the_gas_in_rev-vdW-DF2": -10.3, "the_D4_term_of_r²SCAN-D4": 109.9, "the_D4_term_of_PBE0-D4": 168.9}, "in_rev-vdW-DF2": {"mean_bonds_Å": {"relaxed_crystal": {"In–O": 2.151, "In–C": 2.162, "In–N": 2.477}, "gas": {"In–O": 2.152, "In–C": 2.166, "In–N": 2.503}}, "crystal": {"density_g_per_cm3": 1.473, "short_contacts_between_molecules_Å": {"N···H": 2.61, "H···H": 2.21, "C···H": 2.81}, "space_group": "P2_1/c", "hall_symbol": "-P 2ybc", "cell_Å_and_degrees": [8.314, 15.493, 12.968, 90.0, 103.559, 90.0], "fractional_sites": "In 0.5298 0.5908 0.9254; O 0.3040 0.6505 0.8682; O 0.5530 0.5459 0.0862; N 0.8600 0.9117 0.0596; N 0.5630 0.7215 0.0385; C 0.0018 0.8819 0.1414; C 0.8391 0.0047 0.0700; C 0.1176 0.7645 0.8832; C 0.1918 0.6523 0.0254; C 0.6262 0.5669 0.2758; C 0.8341 0.5879 0.1663; C 0.7074 0.8662 0.0636; C 0.2565 0.7056 0.9434; C 0.6510 0.5973 0.1682; C 0.7037 0.7739 0.0209; C 0.4027 0.7656 0.9953; C 0.5875 0.6919 0.1501; C 0.7431 0.5804 0.8576; H 0.9888 0.8961 0.2230; H 0.0200 0.8119 0.1355; H 0.1151 0.9141 0.1312; H 0.7374 0.0280 0.0053; H 0.9535 0.0386 0.0651; H 0.8099 0.0225 0.1470; H 0.1612 0.8020 0.8227; H 0.0735 0.8095 0.9366; H 0.0124 0.7245 0.8423; H 0.0835 0.6148 0.9836; H 0.1542 0.6938 0.0850; H 0.2859 0.6063 0.0670; H 0.4962 0.5751 0.2804; H 0.7075 0.6021 0.3418; H 0.6584 0.4978 0.2862; H 0.8699 0.5195 0.1792; H 0.9147 0.6273 0.2283; H 0.8559 0.6068 0.0888; H 0.6038 0.9031 0.0145; H 0.6870 0.8656 0.1455; H 0.8187 0.7397 0.0578; H 0.6969 0.7760 0.9349; H 0.3683 0.8069 0.0567; H 0.4217 0.8081 0.9308; H 0.4675 0.6957 0.1720; H 0.6737 0.7355 0.2042; H 0.7069 0.5454 0.7821; H 0.8378 0.5424 0.9125; H 0.7946 0.6436 0.8442"}, "gas": {"In2(C12H26N2O2)2(Me)2": {"search": "The learned potential OrbMol-v2 relaxed 72 shaken starts, with any groups turned, and no other isomer tried. DFT relaxed the shape that it has in the crystal's start, and the potential's lowest. The second ended lower, by 2.5 kJ/mol.", "ligand_atoms_at_bonding_distance": "In has 1 C and 1 N and 3 O (×2)", "dipole_D": 0.77, "structure_Å": "In 1.419 0.963 0.336; In -1.653 -0.781 0.024; O 1.393 2.594 -0.938; O -1.571 -2.444 1.245; O -0.488 0.615 1.303; O 0.254 -0.433 -0.942; N 4.529 2.445 3.136; N -3.585 -3.654 -4.565; N 1.059 2.883 1.914; N -1.367 -2.605 -1.656; C 4.691 3.061 4.447; C 5.806 2.369 2.439; C -3.072 -2.810 -5.637; C -4.058 -4.923 -5.100; C 1.012 4.914 -1.335; C -0.873 3.415 -0.648; C -1.298 -4.799 1.492; C 0.628 -3.360 0.789; C -2.118 1.041 3.029; C 0.206 0.289 3.588; C 1.872 -0.832 -2.683; C -0.412 0.052 -3.207; C 3.540 3.149 2.324; C -2.602 -3.852 -3.504; C 0.632 3.696 -0.483; C -0.897 -3.554 0.688; C -0.644 1.125 2.621; C 0.394 -0.875 -2.284; C 2.130 3.044 2.926; C -2.512 -2.616 -2.596; C 1.019 4.042 0.987; C -1.379 -3.798 -0.772; C -0.243 2.623 2.575; C -0.075 -2.355 -2.339; C 3.174 -0.153 0.941; C -3.460 0.290 -0.505; H 5.042 4.118 4.377; H 3.741 3.051 5.000; H 5.429 2.492 5.032; H 5.672 1.859 1.474; H 6.521 1.791 3.043; H 6.248 3.375 2.246; H -2.200 -3.274 -6.156; H -2.756 -1.831 -5.250; H -3.863 -2.637 -6.381; H -4.833 -4.739 -5.859; H -3.244 -5.518 -5.578; H -4.500 -5.527 -4.294; H 0.487 5.825 -1.004; H 0.747 4.720 -2.385; H 2.098 5.086 -1.282; H -1.085 3.242 -1.714; H -1.492 4.262 -0.303; H -1.169 2.511 -0.096; H -2.392 -4.920 1.479; H -0.830 -5.715 1.092; H -0.980 -4.672 2.538; H 0.898 -3.265 1.853; H 1.185 -4.213 0.363; H 0.942 -2.438 0.281; H -2.749 1.585 2.310; H -2.279 1.470 4.031; H -2.436 -0.014 3.054; H -0.163 -0.748 3.573; H 0.152 0.674 4.620; H 1.263 0.266 3.278; H 2.476 -1.431 -1.983; H 2.022 -1.227 -3.701; H 2.233 0.209 -2.664; H 0.008 1.067 -3.138; H -0.375 -0.282 -4.258; H -1.467 0.111 -2.893; H 3.541 2.692 1.321; H 3.832 4.218 2.187; H -2.920 -4.719 -2.904; H -1.600 -4.110 -3.925; H 1.903 3.929 3.557; H 2.107 2.160 3.579; H -2.451 -1.707 -3.209; H -3.444 -2.543 -2.011; H 0.357 4.833 1.395; H 2.035 4.459 0.938; H -0.813 -4.632 -1.233; H -2.432 -4.112 -0.687; H -1.022 3.145 2.002; H -0.241 3.053 3.597; H 0.694 -2.963 -1.840; H -0.120 -2.686 -3.393; H 3.947 -0.069 0.163; H 2.893 -1.208 1.058; H 3.571 0.232 1.890; H -3.231 1.360 -0.598; H -3.872 -0.075 -1.455; H -4.211 0.147 0.285"}, "InC13H29N2O2 (the monomer)": {"search": "The learned potential OrbMol-v2 relaxed 64 shaken starts, with its groups turned and its ligands swung about the metal. DFT relaxed the shape that it has in the crystal's start, and the potential's lowest. The second ended lower, by 6.3 kJ/mol. The potential then pulled loose donor atoms onto the metal, and searched again if that helped. DFT relaxed the result, which lowered it by 20.9 kJ/mol.", "net_unpaired_electrons": 0, "ligand_atoms_at_bonding_distance": "In has 1 C and 2 N and 2 O", "dipole_D": 5.08, "structure_Å": "In 0.821 -0.338 0.452; O 0.659 -1.682 -1.136; O -0.525 0.441 1.844; N 1.352 1.771 -0.621; N -1.272 0.375 -0.837; C 2.342 2.488 0.199; C 1.867 1.549 -1.980; C -0.472 -2.664 -2.995; C -1.385 -2.883 -0.678; C -2.649 -0.419 2.567; C -2.352 1.995 2.026; C 0.070 2.500 -0.598; C -0.625 -1.953 -1.642; C -1.911 0.569 1.644; C -1.068 1.759 -1.301; C -1.378 -0.616 -1.926; C -2.337 0.232 0.169; C 2.699 -0.722 1.480; H 1.956 2.597 1.223; H 3.277 1.913 0.234; H 2.551 3.493 -0.217; H 1.197 0.883 -2.539; H 2.846 1.054 -1.915; H 1.983 2.507 -2.526; H 0.133 -2.046 -3.677; H -1.449 -2.862 -3.466; H 0.049 -3.621 -2.849; H -0.846 -3.841 -0.618; H -2.420 -3.082 -1.007; H -1.416 -2.465 0.341; H -2.446 -0.166 3.618; H -2.286 -1.442 2.385; H -3.741 -0.398 2.405; H -3.451 2.086 2.025; H -1.954 2.754 1.336; H -1.981 2.226 3.036; H 0.188 3.497 -1.074; H -0.176 2.650 0.463; H -0.877 1.742 -2.384; H -1.992 2.354 -1.157; H -2.439 -0.808 -2.187; H -0.895 -0.182 -2.815; H -2.660 -0.815 0.138; H -3.216 0.849 -0.118; H 2.664 -1.730 1.914; H 2.850 0.009 2.286; H 3.540 -0.677 0.774"}}}, "run_times": ["r²SCAN single point on a molecule, to choose its spin, in VASP (94 atoms): 75 s on 32 vCPUs (AMD EPYC).", "rev-vdW-DF2 relaxation of a crystal and its cell in VASP (188 atoms): 2,810 s on 16 vCPUs (AMD EPYC).", "single points on a crystal, up to r²SCAN+rVV10, in VASP (188 atoms): 987 s on 16 vCPUs (AMD EPYC).", "single points on a crystal, up to PBE0, in VASP (188 atoms): 9,053 s on 16 vCPUs (AMD EPYC).", "rev-vdW-DF2 single point on a molecule in its crystal's shape, in VASP (94 atoms): 234 s on 32 vCPUs (Intel Xeon).", "a search of a molecule's shapes, with the learned potential OrbMol-v2, 4 runs (47 to 94 atoms): 210 to 670 s each on 8 vCPUs (AMD EPYC, Intel Xeon).", "rev-vdW-DF2 relaxation of a molecule in VASP, 2 runs (94 atoms): 1,208 to 1,405 s each on 32 vCPUs (AMD EPYC).", "single points on a molecule, up to r²SCAN+rVV10, in VASP (94 atoms): 1,580 s on 32 vCPUs (AMD EPYC).", "single points on a molecule, up to PBE0, in VASP (94 atoms): 3,985 s on 32 vCPUs (AMD EPYC).", "r²SCAN single point on a molecule, to choose its spin, in VASP (47 atoms): 76 s on 16 vCPUs (AMD EPYC).", "rev-vdW-DF2 relaxation of a molecule in VASP, 3 runs (47 atoms): 553 to 639 s each on 16 vCPUs (AMD EPYC, Intel Xeon).", "single points on a molecule, up to r²SCAN+rVV10, in VASP (47 atoms): 481 s on 16 vCPUs (AMD EPYC).", "single points on a molecule, up to PBE0, in VASP (47 atoms): 515 s on 16 vCPUs (AMD EPYC)."]}